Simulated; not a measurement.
{"formula": "Cu5AuAl2", "space_group": "Pbam", "property": "plasma frequency and Fermi velocity", "method": {"name": "r²SCAN", "program": "The DFT code and BoltzTraP2 26.3.1", "known_error": "In our tests on 28 metals, its plasma frequencies missed the measured ones by 13% in the median and were mostly too high, most of all in the magnets Fe and FeSn, at 1.7 and 2.6 times the measured."}, "notes": ["BoltzTraP2 interpolated the bands from 8638 irreducible k-points. The sums over the Fermi surface are at 300 K, without spin–orbit coupling. The plasma frequency is Drude's, unscreened. All electrons are taken to have one mean free path λ, which isn't calculated. Correlations that make electrons heavier are left out."], "values": {"plasma_frequency_eV": 8.0, "rms_fermi_velocity_1e5_m_per_s": 10.5, "resistivity_times_mean_free_path_1e-16_ohm_m2": 8.24, "lowest_plasma_frequency_eV": 7.92, "highest_plasma_frequency_eV": 8.14, "resistivity_times_mean_free_path_along_best_axis_1e-16_ohm_m2": 7.88, "resistivity_times_mean_free_path_along_worst_axis_1e-16_ohm_m2": 8.43}, "structure": {"cell": {"a": 5.305, "b": 10.6, "c": 3.669}, "sites": [["Cu", "2a", 0, 0, 0], ["Cu", "4g", 0, 0.2464, 0], ["Cu", "4h", 0.2382, 0.869, 0.5], ["Au", "2c", 0, 0.5, 0], ["Al", "4h", 0.2437, 0.1286, 0.5]], "relaxed_in": "r²SCAN", "starting_structure": "a calculated one from the Alexandria database"}, "ground_state": {"method": "r²SCAN", "program": "dft", "energy_above_hull_meV_per_atom": 21, "magnetic_order": "none"}, "notes_on_the_results": {"notes": ["The plasma frequency is 8.14 eV along a, 7.95 along c and 7.92 along b, with a root mean square of 8.00. On their own k-mesh, these sums have 0.29 states per eV and atom at the Fermi level.", "The resistivity times λ is 7.88 × 10⁻¹⁶ Ω m² along a, 8.42 along c and 8.43 along b, with a harmonic mean of 8.24."]}, "run_times": {"this_property": ["r²SCAN single point with band energies, 29 runs (16 atoms, 216 k-points): from 9 s (bands at 80 k-points) to 84 s (bands at 617 k-points) on 16 vCPUs, summing to 17 min.", "BoltzTraP2, band interpolation and Boltzmann transport, 5 runs (16 atoms, 8 bands): from 18 s (1,170 irreducible k-points) to 85 s (3,133 irreducible k-points) on 4 vCPUs (AMD EPYC), summing to 2.8 min.", "BoltzTraP2, band interpolation and Boltzmann transport (16 atoms, 8 bands, 8,638 irreducible k-points): 4.1 min on 32 vCPUs (Intel Xeon).", "Together these used 6.8 vCPU-hours."]}}